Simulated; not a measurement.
{"formula": "GdIn3S6", "space_group": "P2_1/m", "property": "magnetic ground state among collinear orders", "method": {"name": "r²SCAN", "program": "dft", "known_error": "On compounds whose moments are Gd's in our tests, it told rightly whether a magnet has a net moment or is an antiferromagnet in 74 of 88, and gave a net moment to 14 of the 68 antiferromagnets. Its competing phases and elements may have used any of our builds. Put on one zero, their energies agreed within 0.13 meV per atom in nine of ten, but about one magnetic run in fifty ended in another state."}, "notes": ["The moments are spins alone, and a site's is that within a sphere whose radius is about 0.4 of its atom's shortest bond.", "The gap in r²SCAN is typically 20 to 30% too narrow, by our tests."], "caution": "Some of these results are doubtful; see the notes after them.", "structure": {"cell": {"a": 10.883, "b": 3.865, "c": 11.242, "beta": 112.14}, "sites": [["Gd", "2e", 0.2035, 0.25, 0.0524], ["In", "2e", 0.3339, 0.25, 0.4402], ["In", "2e", 0.597, 0.25, 0.1694], ["In", "2e", 0.9823, 0.25, 0.7044], ["S", "2e", 0.1046, 0.25, 0.4514], ["S", "2e", 0.2397, 0.25, 0.7967], ["S", "2e", 0.5612, 0.25, 0.3958], ["S", "2e", 0.5877, 0.25, 0.9275], ["S", "2e", 0.7598, 0.25, 0.7425], ["S", "2e", 0.9631, 0.25, 0.102]], "relaxed_in": "r²SCAN", "starting_structure": "a calculated one from the Open Quantum Materials Database"}, "values": {"magnetic_order": "ferromagnetic", "kind_of_order_is_decided_in_this_method": false, "net_moment_μB_per_formula_unit": 7.0, "magnetisation_T": 0.37, "site_moments_μB": {"Gd": 6.98}, "list_of_orders": [{"order": "parallel spins", "energy_meV_per_magnetic_atom": 0}, {"order": "spins opposed in none of the Gd–Gd pairs at 3.87 Å, none at 4.56 Å, none at 7.25 Å and all at 9.88 Å", "energy_meV_per_magnetic_atom": 0.0}, {"order": "spins opposed in none of the Gd–Gd pairs at 3.87 Å, none at 4.56 Å, all at 7.25 Å and none at 9.88 Å", "energy_meV_per_magnetic_atom": 0.1}, {"order": "spins opposed in none of the Gd–Gd pairs at 3.87 Å, none at 4.56 Å, all at 7.25 Å and all at 9.88 Å", "energy_meV_per_magnetic_atom": 0.1}, {"order": "spins opposed in all of the Gd–Gd pairs at 3.87 Å, half at 4.56 Å, half at 7.25 Å and half at 9.88 Å", "energy_meV_per_magnetic_atom": 0.2}]}, "ground_state": {"method": "r²SCAN", "program": "dft", "energy_above_hull_meV_per_atom": 28}, "notes_on_the_results": {"notes": ["By their coarse meshes of k-points, the list's energies can be several meV off.", "The lowest orders that were compared lie within 1 meV per magnetic atom of each other, so in this method the crystal would order only below about 10 K, if at all, unless other pairs of spins couple more strongly.", "The magnetic order is undecided, since the lowest states are too close to rank with confidence. One of them has opposed spins and no net moment, and the values are for another.", "This is the lowest state found from nine collinear starts. The list's distances and energies, per Gd, are from rougher runs with fewer k-points, on the structure relaxed from parallel spins. With the full k-points, and relaxed only where that promised a gain, the best other state lies within 0.1 meV per Gd of it. The list leaves out further states, from +0.7 up."]}}